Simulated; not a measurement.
{"formula": "MgNb2S4", "space_group": "Pnnm", "property": "surface energy and band edges", "of": {"face": "(0 1 0)", "termination": "half a plane of Mg, with 2 S at 1.65 Å beneath it as cut"}, "method": {"name": "r²SCAN on a slab, with HSE06 for the band edges that are marked so", "program": "dft", "known_error": "In our tests on ten faces, ionisation energies were on average 0.4 eV off in HSE06 and 0.8 in r²SCAN, and up to 1.1 and 1.7 too low (MgO), and seven faces' affinities 0.3 and 0.4 eV off on average, and up to 0.9 and 1.2; the surface energy is untested."}, "notes": ["The band edges given are the crystal's own.", "The surface stress is rough: in our test on one face of a metal, it went from 0.8 to 1.9 N/m with the mesh and the thickness.", "The cut leaves half of one plane on each side, and a face that ends in a whole plane can have very different values.", "The cut breaks 15.3 Mg–S (2.52 to 2.57 Å) bonds per nm², for the two new faces together.", "The slab is bare and stoichiometric. A learned potential (PET-OMat) chose its cut and starting positions, from which r²SCAN relaxed it, with its middle held. A reconstruction may have been missed."], "caution": "Some of these results are doubtful; see the notes after them.", "values": {"surface_energy_J_per_m2": 0.82, "ionisation_energy_eV": 2.38, "electron_affinity_eV": 1.75, "ionisation_energy_hse06_eV": 2.4, "electron_affinity_hse06_eV": 1.46, "work_function_eV": 2.48, "gap_at_face_eV": 0.0, "tensile_surface_stress_averaged_over_directions_N_per_m": 0.0, "outer_atoms_move_out_from_slab_middle_A": {"Mg": -0.32}}, "structure": {"cell": {"a": 5.802, "b": 12.895, "c": 3.386}, "sites": [["Mg", "2a", 0, 0, 0], ["Nb", "4g", 0.0077, 0.2519, 0], ["S", "4g", 0.3273, 0.8714, 0], ["S", "4g", 0.3261, 0.6275, 0]], "relaxed_in": "r²SCAN", "starting_structure": "a guess, made by putting other elements into another crystal's structure, and relaxing or resizing it with learned potentials", "slab": {"atoms": 56, "thickness_A": 25.8, "surface_cell": {"a": 6.72, "b": 6.72, "gamma": 60.5}}}, "ground_state": {"method": "r²SCAN", "program": "dft", "energy_above_hull_meV_per_atom": 0, "magnetic_order": "none"}, "notes_on_the_results": {"notes": ["The face has states of its own at the Fermi level. Moments or a larger reconstruction could open a gap and lower the energy.", "In the slab's middle the Fermi level lies 0.1 eV under the crystal's gap. In a thick crystal, charge would pass between the face and the inside and bend the bands, so the ionisation energy and the affinity may be too low by about as much.", "HSE06 was run on a mesh that is coarse for a slab with no gap, so its band edges are less sure.", "The remaining notes are on the crystal's structure and ground state.", "At its size, the gap in r²SCAN is typically 20 to 40% too narrow, by our tests, and can be under half the real one."]}, "run_times": {"this_property": ["The learned potential PET-OMat, first guess at the structure, which DFT may not use (14 atoms): 10 s on 4 vCPUs (AMD EPYC).", "The learned potential PET-OMat, screening and relaxations of candidate slabs, 3 runs (at most 128 atoms): from 60 s (1 face) to 4.7 min (15 faces) on 16 vCPUs, summing to 7.1 min.", "r²SCAN relaxation in a fixed cell, 11 runs (cell with vacuum): from 14 s (28 atoms, 14 k-points, 6 steps) to 84 s (70 atoms, 22 k-points, 5 steps) on 16 vCPUs, summing to 8.9 min.", "r²SCAN single point, 14 runs: from 8 s (28 atoms, 25 k-points, cell with vacuum) to 4.2 min (70 atoms, 48 k-points, cell with vacuum) on 16 vCPUs, summing to 14 min.", "r²SCAN single point, 2 runs (28 atoms, cell with vacuum): 30 s (9 k-points) and 52 s (12 k-points) on 4 vCPUs (Intel Xeon).", "r²SCAN single point with band energies (56 atoms, 25 k-points, bands at 13 k-points, cell with vacuum): 70 s on 16 vCPUs (Intel Xeon).", "r²SCAN single point with band energies, 2 runs (14 atoms, bands at 1 k-point): 13 s (64 k-points) and 14 s (135 k-points) on 4 vCPUs (Intel Xeon).", "HSE06 single point with band energies (14 atoms, 64 k-points, bands at 4 k-points): 29 s on 16 vCPUs (AMD EPYC).", "HSE06 single point (14 atoms, 64 k-points): 54 s on 16 vCPUs (AMD EPYC).", "HSE06 single point, 4 runs (cell with vacuum): from 59 s (28 atoms, 9 k-points) to 4.7 min (56 atoms, 6 k-points) on 16 vCPUs, summing to 9.8 min.", "Together these used 11 vCPU-hours.", "These runs were for 4 cuts of its faces together."]}}